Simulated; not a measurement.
{"formula": "Ba2SrSc2O6", "space_group": "I4/mmm", "property": "relaxed structure and formation energy", "method": {"name": "r²SCAN", "program": "dft", "known_error": "On oxides and halides in our tests, it missed measured formation enthalpies by 0.07 eV per atom and volumes by 1% on average. Its competing phases and elements may have used any of our builds. Put on one zero, their energies agreed within 0.13 meV per atom in nine of ten, but about one magnetic run in fifty ended in another state."}, "notes": ["A learned potential took the relaxation's first steps, and DFT finished it. No distortion of lower symmetry was looked for, except any that an order of spins or orbitals brings, so the crystal may be unstable against one.", "The hull is built from a list of measured and predicted phases of these elements, in the same method. Most of those were relaxed by a learned potential and then loosely by DFT, which in a few left the potential's cell as it was.", "In our tests the cohesive energies of 22 transition metals missed by 0.4 eV per atom on average, and a compound carries its elements' errors in proportion.", "A label such as O1 counts that element's sites, in the structure's order.", "The formation energy is relative to bcc Ba, fcc Sr (ferromagnetic in r²SCAN, unlike the real metal; the moments lower that metal by about 8 meV per Sr atom), hcp Sc (ferromagnetic in r²SCAN, unlike the real metal; the moments lower that metal by about 40 meV per Sc atom) and O₂ molecules.", "Our list of phases has no other structure of this formula, so none was compared.", "The gap in r²SCAN is typically 20 to 30% too narrow, by our tests."], "values": {"formation_energy_eV_per_atom": -3.361, "energy_above_hull_meV_per_atom": 0, "cohesive_energy_eV_per_atom": 6.18, "band_gap_eV": 3.03, "gap_is_direct": true, "least_direct_gap_eV": 3.03, "density_g_per_cm3": 5.18, "volume_Å3_per_atom": 15.98, "magnetic_order": "none", "dimensions_of_bonding": 3, "is_polar": false, "nearest_neighbours_Å": {"Sc–O": 1.97, "Sr–O": 2.63, "Ba–O": 2.67}, "neighbours": {"Ba": "9 O (1 at 2.67, 4 at 2.92 and 4 at 2.94 Å)", "Sr": "8 O at 2.63 Å [SrO₈ cube]", "Sc": "5 O (1 at 1.97 and 4 at 2.09 Å) [ScO₅ square pyramid]", "O1": "1 Sc at 1.97 Å and 5 Ba (1 at 2.67 and 4 at 2.92 Å)", "O2": "2 Sc at 2.09 Å (159° apart), 2 Sr at 2.63 Å and 2 Ba at 2.94 Å"}, "shortest_distances_of_other_pairs_Å": {"Ba–Sc": 3.38, "Sr–Sc": 3.54, "Ba–Sr": 3.75}, "lowest_mixture_of_other_formulas": [{"formula": "Ba3Sc4O9", "space_group": "R-3", "share_of_atoms": 0.485, "formation_energy_eV_per_atom": -3.522, "structure_is_by_analogy": true}, {"formula": "Ba3Sc2O6", "space_group": "I4/mmm", "share_of_atoms": 0.333, "formation_energy_eV_per_atom": -3.325, "structure_is_from": "OQMD"}, {"formula": "SrO", "space_group": "Fm-3m", "share_of_atoms": 0.182, "formation_energy_eV_per_atom": -2.976, "structure_is_from": "the Materials Project"}], "energy_above_that_mixture_meV_per_atom": -5}, "structure": {"cell": {"a": 4.109, "c": 20.813}, "sites": [["Ba", "4e", 0, 0, 0.1801], ["Sr", "2a", 0, 0, 0], ["Sc", "4e", 0, 0, 0.4031], ["O", "4e", 0, 0, 0.3082], ["O", "8g", 0, 0.5, 0.079]], "relaxed_in": "r²SCAN", "before_relaxation": {"source": "a calculated one from the Open Quantum Materials Database", "space_group": "I4/mmm", "cell": {"a": 4.114, "c": 20.844}, "sites": [["Ba", "4e", 0, 0, 0.1802], ["Sr", "2a", 0, 0, 0], ["Sc", "4e", 0, 0, 0.4031], ["O", "4e", 0, 0, 0.3078], ["O", "8g", 0, 0.5, 0.0787]]}}, "notes_on_the_results": {"notes": ["Through its 9 O, Ba shares faces with 4 Ba, 1 Sr and 4 Sc, edges with 4 Ba, and corners with 4 Ba, 4 Sr and 1 Sc. Through its 8 O, Sr shares faces with 2 Ba, edges with 4 Sr and 8 Sc, and corners with 8 Ba. Through its 5 O, Sc shares faces with 4 Ba, edges with 4 Sr, and corners with 1 Ba and 4 Sc (Sc–O–Sc 159°).", "The relaxed crystal is itself among the listed phases, one from OQMD.", "No moments survive from a start with parallel spins.", "The band gap is direct, at the zone-boundary point k = (0.5, 0.5, 0). The valence bands are as high at the zone-boundary point k = (0.5, 0.5, 0.5), to within 0.01 eV. Here k is in the reciprocal axes of the conventional cell."]}, "run_times": {"relaxation_and_ground_state": ["The learned potential PET-MAD, first guess at the structure, which DFT may not use (11 atoms): 11 s on 4 vCPUs (AMD EPYC).", "r²SCAN single point, 2 runs (11 atoms): 8 s (64 k-points, spin-polarised) and 9 s (243 k-points) on 4 vCPUs (AMD EPYC).", "r²SCAN relaxation (11 atoms, 64 k-points, 6 steps): 11 s on 4 vCPUs (AMD EPYC).", "r²SCAN single point with band energies, 2 runs (11 atoms, 64 k-points): 6 s (bands at 9 k-points) and 12 s (bands at 52 k-points) on 4 vCPUs (AMD EPYC).", "Together these used 3.8 vCPU-minutes."]}}